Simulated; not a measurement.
{"formula": "LiTlS", "space_group": "P4/nmm", "property": "point defect", "of": {"defect": "S on Tl's site"}, "method": {"name": "DD-RSH-CAM supercell at one k-point, with the atoms held where r²SCAN+rVV10 left them after a search in PBEsol, and corrected for its size", "program": "VASP 6.6.1, with our DFT code for the band gap and the permittivities, and pydefect 0.10.1 for the correction"}, "notes": ["Charges from +3 to −1 were calculated, in a supercell of 48 atoms whose images lie 11.1 Å apart. There, at one mean-value k-point, away from Γ, VASP relaxed 18 defect structures with PBEsol, and then, with r²SCAN+rVV10, the best at each charge that the defect held. A relaxation stops, often at its first step in the second functional, once it is predicted to gain under 4 meV more in the first or 8 meV in the second, and that gain is counted. One that runs out of steps may have up to 50 meV left. The size correction (after Kumagai and Oba) uses a static permittivity of 12 to 83 by axis.", "VASP then ran DD-RSH-CAM on four of the defect's structures and on the perfect cell, with the atoms held. Those are the states that were stable in r²SCAN or might become so, and the hybrid hasn't tested any other charge. The valence-band top is the perfect cell's highest level, moved by r²SCAN's step from its k-point to the true top, and the gap of 1.7 eV is DD-RSH-CAM's by our DFT code. These values leave out spin–orbit coupling, which narrows the ground state's gap by 0.15 eV. DD-RSH-CAM's share of exact exchange falls from 100% at short range to 14% at long range, which is the inverse of the crystal's electronic permittivity, and is half way between at 0.4 Å.", "The remaining notes are on the crystal's structure and ground state.", "The gap in r²SCAN+rVV10 is typically 20 to 30% too narrow, by our tests.", "With spin–orbit coupling a gap in r²SCAN+rVV10 is usually too narrow, so it needn't be nearer the real one than the gap without."], "caution": "Some of these results are doubtful; see the notes after them.", "values": {"host_band_gap_eV": 1.73, "stable_charges": [1, -1], "transition_levels": [{"charges": "+1/-1", "above_valence_band_eV": 0.76, "below_conduction_band_eV": 0.97}]}, "structure": {"origin_choice": 2, "cell": {"a": 3.919, "c": 8.35}, "sites": [["Li", "2a", 0.75, 0.25, 0], ["Tl", "2c", 0.25, 0.25, 0.3427], ["S", "2c", 0.25, 0.25, 0.8288]], "relaxed_in": "r²SCAN+rVV10", "starting_structure": "a calculated one, made by putting other elements into a structure from the Materials Project or the Crystallography Open Database and relaxing it with the learned potential PET-OMat"}, "ground_state": {"method": "r²SCAN+rVV10", "program": "our DFT code", "energy_above_hull_meV_per_atom": 34, "magnetic_order": "none"}, "notes_on_the_results": {"notes": ["As the Fermi level rises through the gap, the defect's charge goes from +1 to −1. (+1/−1) lies 0.76 eV above the valence-band top and 0.97 eV below the conduction-band bottom. It takes more than one electron at once (negative U), and there the charge 0 lies 0.60 eV higher.", "Counting from the valence-band top, the study from r²SCAN+rVV10's energies, in HSE06's gap of 1.5 eV, has (+1/−1) at 0.53 eV. That puts (+1/−1) 0.98 eV below HSE06's conduction-band bottom.", "At a charge of +1, it has 2 S at 2.10 Å and 4 Li at 2.66 to 3.49 Å, where Tl had 4 S at 3.12 Å and 4 Li at 3.47 Å (of which 2 S are now 3.57 to 3.59 Å away), and lies 1.2 Å off the site. At a charge of −1, it has 1 S at 2.10 Å, where Tl had 4 S at 3.12 Å and 4 Li at 3.47 Å (of which 4 Li are now 5.30 to 5.40 Å away and 4 S are now 4.56 to 4.62 Å away), and lies 2.2 Å off the site.", "At a charge of −1 it has moved so far that it is really an interstitial beside a vacancy. Only the nearest neighbours are listed, so longer bonds may be left out."], "on_the_method": {"known_error": "This sort of defect wasn't checked systematically, but donors' levels deeper than 0.1 eV were 0.4 eV from measured ones on average, and anion vacancies' 0.2 eV."}}, "run_times": {"this_property": ["Our DFT code, r²SCAN DFPT permittivity and Born charges with their ground state (6 atoms, 128 k-points, further k-points of its own for the field's response): 49 s on 4 vCPUs (Intel Xeon).", "Our DFT code, RPA@r²SCAN dielectric matrix at one q-point with its ground state (6 atoms, 4 k-points, 1,151 empty bands, 150 eV screening cutoff): 13 s on 16 vCPUs (Intel Xeon).", "Our DFT code, DD-RSH-CAM single point (6 atoms, 128 k-points): 21 s on 16 vCPUs (Intel Xeon).", "Our DFT code, DD-RSH-CAM's screened stand-in single point with band energies (6 atoms, 128 k-points, bands at 4 k-points): 48 s on 16 vCPUs (Intel Xeon).", "Our DFT code, r²SCAN single point, 2 runs (6 atoms): 5 s (64 k-points) and 7 s (294 k-points) on 4 vCPUs (Intel Xeon).", "Our DFT code, r²SCAN single point with band energies, 4 runs (6 atoms): from 5 s (64 k-points, bands at 20 k-points) to 8 s (64 k-points, bands at 64 k-points) on 4 vCPUs (Intel Xeon), summing to 24 s.", "Our DFT code, HSE06 single point with band energies (6 atoms, 128 k-points, bands at 4 k-points): 35 s on 16 vCPUs (Intel Xeon).", "Our DFT code, r²SCAN DFPT Γ-point phonons, permittivity and Born charges with their ground state (6 atoms, 128 k-points, further k-points of its own for the field's response): 31 s on 16 vCPUs (Intel Xeon).", "Our DFT code, r²SCAN DFPT Γ-point phonons with their ground state (6 atoms, 432 k-points): 33 s on 16 vCPUs (Intel Xeon).", "pydefect, finite-size charge corrections, 22 runs: 2 to 4 s each on 4 vCPUs (AMD EPYC), summing to 52 s.", "Its runs, timed or not, include those on the perfect crystal, and the semilocal search for the defect's structures."]}}